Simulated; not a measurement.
{"formula": "C20H16FeN6O10", "space_group": "P-1", "property": "effective masses", "method": {"name": "r²SCAN+rVV10 without spin–orbit coupling or phonons, as the bare bands' conductivity masses, averaged over each edge's carriers at 300 K", "program": "The DFT code and BoltzTraP2 26.3.1"}, "notes": ["A carrier's mass is the harmonic mean over directions.", "The distance to the next band is the least at one k-point, among the states within 0.1 eV of the edge.", "A density-of-states mass is that of one band with both spins which would hold as many carriers.", "The moments are held in their order, which a real crystal may have lost at 300 K. Another order, even of nearly the same energy, can halve or double a heavy mass.", "Values are capped at 50 mₑ. A heavier mass is only rough, and the interpolation's noise can make it far too light.", "Coordinates of k are in the reciprocal axes of the conventional cell.", "The remaining notes are on the crystal's structure and ground state.", "Without a U, the gap in r²SCAN+rVV10 of a compound with moments on an open d shell can be several times too narrow.", "r²SCAN+rVV10 can choose the wrong magnetic order, or give one to a crystal that really has none."], "caution": "Some of these results are doubtful; see the notes after them.", "structure": {"cell": {"a": 6.675, "b": 8.253, "c": 9.337, "alpha": 83.23, "beta": 84.3, "gamma": 74.65}, "sites": [["Fe", "1a", 0, 0, 0], ["C", "2i", 0.1709, 0.638, 0.0192], ["C", "2i", 0.1742, 0.3148, 0.5287], ["C", "2i", 0.1905, 0.2941, 0.3823], ["C", "2i", 0.1962, 0.1748, 0.629], ["C", "2i", 0.2297, 0.0163, 0.5794], ["C", "2i", 0.2338, 0.6917, 0.8695], ["C", "2i", 0.2453, 0.0066, 0.43], ["C", "2i", 0.2491, 0.8659, 0.6796], ["C", "2i", 0.3395, 0.5963, 0.7602], ["C", "2i", 0.4549, 0.4188, 0.7577], ["O", "2i", 0.0654, 0.7529, 0.0939], ["O", "2i", 0.2237, 0.4831, 0.064], ["O", "2i", 0.281, 0.0262, 0.071], ["O", "2i", 0.4361, 0.3182, 0.8745], ["O", "2i", 0.4353, 0.6291, 0.3505], ["N", "2i", 0.1803, 0.8588, 0.8194], ["N", "2i", 0.2282, 0.1416, 0.3342], ["N", "2i", 0.3437, 0.7088, 0.6414], ["H", "2i", 0.1488, 0.4396, 0.5632], ["H", "2i", 0.1775, 0.4, 0.2997], ["H", "2i", 0.1875, 0.188, 0.7433], ["H", "2i", 0.2637, 0.0802, 0.1637], ["H", "2i", 0.272, 0.8864, 0.385], ["H", "2i", 0.339, 0.3858, 0.9594], ["H", "2i", 0.3927, 0.9237, 0.0815], ["H", "2i", 0.4074, 0.676, 0.5412]], "relaxed_in": "r²SCAN+rVV10", "starting_structure": "a measured one from the Crystallography Open Database"}, "values": {"electron_mass_mₑ": 4.7, "electron_masses_by_direction_mₑ": {"at 17° from c": 2.5, "at 16° from [1−10]": 6.8, "at 14° from [110]": 11}, "electron_density_of_states_mass_mₑ": 3.1, "effective_density_of_conduction_states_at_300_K_per_cm3": 1.4e+20, "conduction_bottom_at": "zone-boundary point k = (0.5, 0.5, 0.5)", "distance_to_the_next_conduction_band_of_its_spin_eV": 0.12, "distance_to_the_conduction_bottom_of_the_other_spin_eV": 0.04, "hole_mass_mₑ": "over 50", "hole_masses_by_direction_mₑ": {"at 7° from [10−1]": 25, "at 27° from a": "over 50", "at 5° from b": "over 50"}, "hole_density_of_states_mass_mₑ": 12, "effective_density_of_valence_states_at_300_K_per_cm3": 1e+21, "valence_top_at": "near k = (0.28, −0.15, 0.14)", "distance_to_the_next_valence_band_of_its_spin_eV": 2.34, "distance_to_the_valence_top_of_the_other_spin_eV": 1.52}, "ground_state": {"method": "r²SCAN+rVV10", "program": "dft", "energy_above_hull_meV_per_atom": 173, "magnetic_order": "ferromagnetic", "kind_of_order_is_decided_in_this_method": false}, "notes_on_the_results": {"notes": ["The valence band comes within 0.02 eV of its top at the zone-boundary point k = (0.5, 0.5, 0.5) too.", "Holes, whose edge lies at a point near k = (0.28, −0.15, 0.14): 24.6 mₑ at 7° from [10−1], 150 at 27° from a and 240 at 5° from b, with a harmonic mean of 59. Their band comes within 0.02 eV of that edge at the zone-boundary point k = (0.5, 0.5, 0.5), where the gap counts as direct. Their density-of-states mass, that of one band with both spins which would hold as many carriers as all their valleys do, is 11.9 mₑ. At the edge's own wavevector, the next band of its spin lies 2.56 eV lower. Among the states within 0.1 eV of the edge, that vertical distance falls to about 2.34 eV. The other spin's edge lies about 1.52 eV lower.", "The gap of these bands, 0.63 eV, is well under HSE06's, 2.18, but HSE06 can overstate the gaps of such compounds, so either may be the nearer.", "The remaining notes are on the crystal's structure and ground state.", "Its volume ends 8% smaller than in the measured structure from which it began. The calculation leaves out thermal and zero-point expansion.", "The magnetic order is undecided, since the lowest states are too close to rank with confidence."], "on_the_method": {"known_error": "We have no test on magnets or on crystals of molecules or on bands as narrow as its electrons' and holes', whose masses depend strongly on the functional, and whose real carriers often hop as small polarons."}}, "run_times": {"this_property": ["r²SCAN+rVV10 single point with band energies, 6 runs (53 atoms, 96 k-points, spin-polarised): from 46 s (bands at 1 k-point) to 2.3 min (bands at 101 k-points) on 16 vCPUs, summing to 9.2 min.", "BoltzTraP2, band interpolation and Boltzmann transport (53 atoms, 7 bands, 420 irreducible k-points): 6 s on 4 vCPUs (AMD EPYC).", "Together these used 2.5 vCPU-hours."]}}